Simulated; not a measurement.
{"formula": "BaSr2In6O12", "space_group": "P-6", "property": "effective masses", "method": {"name": "r²SCAN without spin–orbit coupling or phonons, as the bare bands' conductivity masses, averaged over each edge's carriers at 300 K", "program": "The DFT code and BoltzTraP2 26.3.1", "known_error": "We have no test on bands as narrow as its holes', whose masses depend strongly on the functional, and whose real carriers often hop as small polarons, while in our tests the electrons' masses of 12 semiconductors were 8% off HSE06's."}, "notes": ["A carrier's mass is the harmonic mean over directions.", "The distance to the next band is the least at one k-point, among the states within 0.1 eV of the edge.", "Coordinates of k are in the reciprocal axes of the conventional cell.", "The remaining notes are on the crystal's structure and ground state.", "The gap in r²SCAN is typically 20 to 30% too narrow, by our tests."], "values": {"electron_mass_mₑ": 0.27, "electron_masses_by_direction_mₑ": {"in the ab plane": 0.29, "along c": 0.25}, "electron_density_of_states_mass_mₑ": 0.27, "effective_density_of_conduction_states_at_300_K_per_cm3": 3.5e+18, "conduction_bottom_at": "Γ", "distance_to_the_next_conduction_band_eV": 1.11, "hole_mass_mₑ": 5.0, "hole_masses_by_direction_mₑ": {"in the ab plane": 5.2, "along c": 4.6}, "hole_density_of_states_mass_mₑ": 16, "effective_density_of_valence_states_at_300_K_per_cm3": 1.6e+21, "valence_top_at": "near k = (0.01, 0.48, 0.25)", "distance_to_the_next_valence_band_eV": 0.0}, "structure": {"cell": {"a": 9.996, "c": 3.313}, "sites": [["Ba", "1a", 0, 0, 0], ["Sr", "1c", "1/3", "2/3", 0], ["Sr", "1f", "2/3", "1/3", 0.5], ["In", "3j", 0.0016, 0.3506, 0], ["In", "3k", 0.3494, 0.3487, 0.5], ["O", "3j", 0.115, 0.8035, 0], ["O", "3j", 0.5223, 0.3969, 0], ["O", "3k", 0.1215, 0.52, 0.5], ["O", "3k", 0.2873, 0.104, 0.5]], "relaxed_in": "r²SCAN", "starting_structure": "a calculated one from the Materials Project"}, "ground_state": {"method": "r²SCAN", "program": "dft", "energy_above_hull_meV_per_atom": 18, "magnetic_order": "none"}, "notes_on_the_results": {"notes": ["The remaining notes are on the crystal's structure and ground state.", "The crystal's relaxation began in space group P3 with 21 atoms in the primitive cell, and ended within 0.03 Å of the higher symmetry of space group P-6."]}, "run_times": {"this_property": ["r²SCAN single point with band energies, 6 runs (21 atoms, 45 k-points): from 17 s (bands at 38 k-points) to 63 s (bands at 296 k-points) on 16 vCPUs (AMD EPYC), summing to 4.3 min.", "r²SCAN single point with band energies (21 atoms, 45 k-points, bands at 1 k-point): 24 s on 4 vCPUs (AMD EPYC).", "BoltzTraP2, band interpolation and Boltzmann transport (21 atoms, 14 bands, 607 irreducible k-points): 41 s on 4 vCPUs (AMD EPYC).", "Together these used 73 vCPU-minutes."]}}